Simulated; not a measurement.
{"formula": "Mg6PdO8", "space_group": "Fm-3m", "property": "band gap under pressure", "method": {"name": "r²SCAN, from cells of slightly less and more volume with the shape and atoms relaxed, at 0 K", "program": "dft", "known_error": "In our tests of r²SCAN on nine mostly stiff crystals without moments, the gap's dE/d ln V was on average 1.0 eV from the measured one and its dE/dP 7 meV per GPa, though a soft crystal's error per GPa can be many times that."}, "notes": ["The remaining notes are on the crystal's structure and ground state.", "In our tests on compounds of Rh, Ir, Pd, Pt or Au with oxygen or a halogen, the gap in r²SCAN was typically 30 to 50% narrower than HSE06's, which may itself be too wide."], "caution": "Some of these results are doubtful; see the notes after them.", "values": {"gap_slope_with_pressure_meV_per_GPa": 3.8, "gap_slope_with_log_volume_eV": -0.56, "least_direct_gap_slope_with_log_volume_eV": -0.56, "hydrostatic_bulk_modulus_GPa": 147}, "structure": {"cell": {"a": 8.429}, "sites": [["Mg", "24d", 0, 0.25, 0.25], ["Pd", "4a", 0, 0, 0], ["O", "8c", 0.25, 0.25, 0.25], ["O", "24e", 0.2377, 0, 0]], "relaxed_in": "r²SCAN", "starting_structure": "a guess, made by putting other elements into another crystal's structure, and relaxing or resizing it with learned potentials"}, "ground_state": {"method": "r²SCAN", "program": "dft", "energy_above_hull_meV_per_atom": 0, "band_gap_eV": 2.57, "magnetic_order": "none"}, "notes_on_the_results": {"notes": ["With 2% less and more volume (steps of 0.02 in ln V), and the shape and atoms relaxed, the pressure changes by +3.07 and −2.82 GPa, which is a bulk modulus of 147 GPa.", "The r²SCAN gap changes by +11 meV when squeezed and by −11 meV when stretched, so dE/d ln V is −0.56 eV and dE/dP is 3.8 meV per GPa.", "The gap stays direct, so the least direct gap has nearly the same slope.", "A slope of under 1 eV in the volume is within the method's error, so even its sign is unsure."]}, "run_times": {"this_property": ["r²SCAN relaxation in a fixed cell, 3 runs (15 atoms, 7×7×7 k-mesh): from 6 s (1 step) to 8 s (3 steps) on 16 vCPUs (AMD EPYC), summing to 20 s.", "r²SCAN single point with band energies, 3 runs (15 atoms, 4×4×4 k-mesh, bands at 23 k-points): 8 to 9 s each on 4 vCPUs (AMD EPYC), summing to 25 s.", "Together these used 7.0 vCPU-minutes."]}}